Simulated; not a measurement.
{"formula": "LiCm(CN2)2", "space_group": "P2_1/m", "property": "relaxed structure and formation energy", "method": {"name": "r²SCAN", "program": "dft", "known_error": "On compounds of Pa to Cm in our tests, with or without rVV10, it missed over 50 measured formation enthalpies by 0.07 to 0.08 eV per atom and 147 volumes by 2.2% on average."}, "notes": ["DFT took every step of the relaxation. No distortion of lower symmetry was looked for, except any that an order of spins or orbitals brings, so the crystal may be unstable against one.", "The values with spin–orbit coupling rest on a further run, with no atom moved and the spins started along c. All the others leave it out. With Pa to Cm we haven't tested the coupling's effect on the formation energy against measurement, and it can differ much between functionals and between programs.", "The hull is built from a list of measured and predicted phases of these elements, in the same method. Most of those were relaxed by a learned potential and then loosely by DFT, which in a few left the potential's cell as it was.", "In our tests the cohesive energies of Th to Cm missed by up to 1 eV per atom.", "The density takes Cm's mass number as 247.", "A label such as C1 counts that element's sites, in the structure's order.", "Our list of phases has no other structure of this formula, so none was compared.", "Nearly all the compounds of Cm from which the hull is built are copies of like elements' compounds, so a missing competing phase is likelier than usual.", "Curium has no stable isotope, so this crystal is radioactive.", "Its gap is called direct or indirect in the zone of the magnetic cell, which is twice as large as the crystal's primitive cell and folds its bands.", "The gap in r²SCAN is typically 20 to 30% too narrow, by our tests.", "With spin–orbit coupling a gap in r²SCAN is usually too narrow, so it needn't be nearer the real one than the gap without.", "r²SCAN can choose the wrong magnetic order, or give one to a crystal that really has none."], "values": {"formation_energy_eV_per_atom": -0.799, "energy_above_hull_meV_per_atom": 6, "cohesive_energy_eV_per_atom": 5.77, "band_gap_eV": 3.26, "gap_is_direct": false, "least_direct_gap_eV": 3.37, "density_g_per_cm3": 5.78, "volume_Å3_per_atom": 12.0, "magnetic_order": "antiferromagnetic", "kind_of_order_is_decided_in_this_method": true, "net_moment_μB_per_formula_unit": 0.0, "formation_energy_with_spin_orbit_eV_per_atom": -0.789, "band_gap_with_spin_orbit_eV": 3.07, "dimensions_of_bonding": 3, "is_polar": false, "nearest_neighbours_Å": {"C–N": 1.21, "Li–N": 2.05, "Cm–N": 2.5}, "neighbours": {"Li": "4 N (3 at 2.05 and 1 at 2.09 Å) and 2 C at 2.43 and 2.51 Å [2 more C at 2.62 Å]", "Cm": "8 N at 2.50 to 2.63 Å", "C1 and C2": "2 N at 1.21 to 1.24 Å (177° apart) and 1 Li at 2.43 to 2.51 Å", "N1 and N3": "1 C at 1.22 to 1.24 Å, 1 Li at 2.05 to 2.09 Å and 2 Cm at 2.50 to 2.53 Å", "N2": "1 C at 1.23 Å and 3 Cm (1 at 2.57 and 2 at 2.61 Å)", "N4": "1 C at 1.21 Å, 2 Li at 2.05 Å and 1 Cm at 2.63 Å"}, "shortest_distances_of_other_pairs_Å": {"Li–Cm": 3.39, "Li–Li": 3.62, "Cm–Cm": 3.62}, "lowest_mixture_of_other_formulas": [{"formula": "Cm2(CN2)3", "space_group": "C2/m", "share_of_atoms": 0.688, "formation_energy_eV_per_atom": -0.823, "structure_is_by_analogy": true}, {"formula": "Li2CN2", "space_group": "I4/mmm", "share_of_atoms": 0.312, "formation_energy_eV_per_atom": -0.765, "structure_is_from": "the Materials Project"}], "energy_above_that_mixture_meV_per_atom": 6}, "structure": {"cell": {"a": 5.404, "b": 3.622, "c": 9.991, "beta": 100.88}, "sites": [["Li", "2e", 0.0852, 0.25, 0.3525], ["Cm", "2e", 0.5272, 0.25, 0.8084], ["C", "2e", 0.7136, 0.25, 0.4708], ["C", "2e", 0.9212, 0.25, 0.1088], ["N", "2e", 0.1471, 0.25, 0.1561], ["N", "2e", 0.6926, 0.25, 0.0666], ["N", "2e", 0.6955, 0.25, 0.3451], ["N", "2e", 0.745, 0.25, 0.5945]], "relaxed_in": "r²SCAN", "before_relaxation": {"source": "a guess, made by putting other elements into another crystal's structure, with its cell estimated from like compounds, by learned potentials and a fit to DFT's volumes", "space_group": "P2_1/m", "cell": {"a": 5.419, "b": 3.681, "c": 9.999, "beta": 101.22}, "sites": [["Li", "2e", 0.086, 0.25, 0.352], ["Cm", "2e", 0.5269, 0.25, 0.8079], ["C", "2e", 0.7139, 0.25, 0.4728], ["C", "2e", 0.9209, 0.25, 0.1088], ["N", "2e", 0.1477, 0.25, 0.1548], ["N", "2e", 0.6914, 0.25, 0.0671], ["N", "2e", 0.6958, 0.25, 0.3469], ["N", "2e", 0.7474, 0.25, 0.5971]]}}, "notes_on_the_results": {"notes": ["Through its 4 N, Li shares edges with 2 Cm, and corners with 2 Li (Li–N–Li 124°) and 2 Cm. Through its 8 N, Cm shares faces with 2 Cm, edges with 2 Li and 2 Cm, and corners with 2 Li. That count leaves out C.", "The formation energy is relative to bcc Li, antiferromagnetic distorted double hcp Cm, graphite and N₂ molecules.", "The relaxed crystal is itself among the listed phases, one built by analogy with a form of LiLaC₂N₄."]}, "run_times": {"relaxation_and_ground_state": ["r²SCAN single point, 8 runs (16 atoms, spin-polarised): from 13 s (60 k-points, light settings) to 49 s (70 k-points, light settings) on 4 vCPUs, summing to 3.8 min.", "r²SCAN single point, 13 runs (spin-polarised): from 7 s (32 atoms, 30 k-points, light settings) to 39 s (64 atoms, 16 k-points, light settings) on 16 vCPUs, summing to 3.5 min.", "r²SCAN relaxation (16 atoms, 50 k-points, spin-polarised, 9 steps): 51 s on 16 vCPUs (Intel Xeon).", "r²SCAN single point with band energies, 4 runs (32 atoms, spin-polarised): from 28 s (16 k-points, bands at 11 k-points) to 1.9 min (96 k-points, bands at 126 k-points) on 16 vCPUs (Intel Xeon), summing to 4.4 min.", "r²SCAN+SOC single point with band energies, 2 runs (32 atoms, 16 k-points): 3.5 min (bands at 11 k-points) and 20 min (with a search for the band edges over many further k-points) on 16 vCPUs.", "Together these used 8.8 vCPU-hours."]}}